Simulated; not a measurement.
{"molecule": "Mo(O2CH)", "what": "The cross section and rate for the ionisation of (formato)molybdenum by electrons, with its polarisability, in the gas", "formula": "CHMoO2", "ligands": {"O2CH": "formato"}, "about": "Each species is calculated as one molecule in vacuum, in its lowest form found. Molecules are chosen to fill series, and some have never been made.", "series": ["The ions of M(O2CH), in the gas", "The ions of MoX, in the gas", "The ions of Mo(O2CH)ₙ, in the gas"], "method": {"structure": "The lowest form found of the neutral, a sextet, from starts that the learned potential OrbMol-v2 proposed. It was relaxed in ωB97X-D3(BJ), in PySCF.", "cross_section": "The binary-encounter-Bethe (BEB) model of Kim and Rudd (Phys. Rev. A 50, 3954), a formula with no fitted constant, on the binding and kinetic energies of Hartree–Fock orbitals from PySCF 2.15.1. Those are in def2-TZVP. The level with the largest share (97%) of the orbital that ωB97X-D3(BJ)'s ion lacks is moved to ωB97M-V's vertical ionisation energy, as is any that lies above that, and the others keep Hartree–Fock's energies, which are often too deep. The rates depend strongly on those levels, so they're rougher than the peak. It's the total over all the ions that a collision gives, but leaves out excitation followed by autoionisation. Orbitals of like energies are listed together. Atoms beyond Ne have that basis uncontracted, and SBKJC core potentials, after Huo and Kim (Chem. Phys. Lett. 319, 576). Ionisation from those cores is left out.", "on_G₀W₀'s_levels": "The same sum, on ωB97X-D3(BJ)'s orbitals in that basis, with their binding energies from PySCF's G₀W₀ (density-fitted, by analytic continuation), and with no level moved. Each estimates a band of the photoelectron spectrum, without spin–orbit coupling, though beyond about 20 eV a real band often breaks up into satellites. Levels that DFT puts deeper than 40 eV only keep DFT's energies, and are marked so. A level's make-up is Löwdin's, in the free atoms' orbitals. Each spin has levels of its own, which only roughly stand for the ion's multiplets.", "dipole_and_polarisability": "ωB97M-V without its VV10 term, in PySCF, with all electrons in x2c-TZVPPall and diffuse functions. The polarisability is the electronic part alone, from the dipole in small static fields."}, "checks_against_measurements": ["On 1 measured peak cross section of a transition metal's compound, BEB on Hartree–Fock's levels is off by 0.30 Å² (2.0%), but that is too few to judge. BEB on G₀W₀'s levels is off by 9.7%.", "The rates, and the cross sections away from the peak, aren't checked.", "On 23 measured first photoelectron bands of transition metals' compounds (mostly closed shells), G₀W₀ is off by a mean of 0.25 eV (2.6%) and at most 0.7 eV, which passes the limit of 5% that was set beforehand. Their deeper levels aren't checked.", "On 16 measured polarisabilities (of hydrides, halides, three metallocenes and OsO4), ωB97M-V is off by a mean of 0.31 Å³ (3.6%), which passes the limit of 6% that was set beforehand, as do its trends. It had no case like this one, so this counts as unchecked."], "vertical_ionisation_energy_eV": {"ωB97M-V": 7.48, "PBE0-D3(BJ)": 7.59, "r²SCAN-D4": 7.67, "B2GP-PLYP-D3(BJ)": 7.49, "CCSD(T)": 7.57}, "Hartree–Fock_orbitals_[binding_eV,kinetic_eV,electrons]": [[7.6, 25.8, 1, "moved to the ionisation energy"], [10.5, 56.6, 2], [10.9, 54.4, 2], [12.2, 60.2, 2], [12.6, 57.2, 2], [13.4, 60.8, 2], [16.4, 46.3, 2], [17.6, 62.9, 2], [18.8, 53.1, 2], [22.1, 50.1, 2], [35.6, 77.4, 2], [38.6, 68.8, 2], [45.4, 51.2, 2], [46.5, 50.1, 1], [53.4, 49.4, 3], [77.9, 33.1, 1], [83.7, 32.3, 1], [309.2, 436.1, 2], [558.9, 794.4, 4]], "BEB_cross_section_Å²": {"8 eV": 0.0772, "10 eV": 0.385, "12 eV": 0.859, "15 eV": 2.0, "20 eV": 3.89, "30 eV": 6.66, "50 eV": 8.97, "70 eV": 9.67, "100 eV": 9.65, "200 eV": 8.03, "500 eV": 4.92, "1000 eV": 3.03}, "its_peak": {"eV": 82, "Å²": 9.75}, "BEB_rate_coefficient_for_Maxwellian_electrons_m³_per_s": {"kT = 2 eV": {"value": 5.1e-16, "with_the_methods'_highest_and_lowest_ionisation_energies": [4.7e-16, 5.1e-16]}, "kT = 3 eV": {"value": 3e-15, "with_the_methods'_highest_and_lowest_ionisation_energies": [2.9e-15, 3e-15]}, "kT = 5 eV": {"value": 1.6e-14, "with_the_methods'_highest_and_lowest_ionisation_energies": [1.5e-14, 1.6e-14]}, "kT = 10 eV": {"value": 7.1e-14, "with_the_methods'_highest_and_lowest_ionisation_energies": [7e-14, 7.1e-14]}}, "on_G₀W₀'s_levels": {"G₀W₀_levels_[binding_eV,kinetic_eV,electrons,make-up]": [[7.6, 35.9, 1, "42% Mo 5s, 41% Mo 4d"], [8.7, 54.2, 2, "85% Mo 4d"], [8.9, 52.5, 2, "97% Mo 4d"], [10.6, 62.0, 1, "88% O 2p"], [11.0, 61.1, 2, "87% O 2p"], [11.4, 60.6, 1, "85% O 2p"], [11.8, 60.9, 2, "74% O 2p"], [14.8, 46.1, 2, "60% O 2p, 36% C 2p"], [15.6, 65.0, 2, "72% O 2p"], [16.6, 55.3, 2, "56% O 2p, 20% C 2p"], [19.8, 48.9, 2, "23% O 2p, 23% C 2p"], [30.0, 78.9, 2, "67% O 2s, 27% C 2p"], [32.8, 69.3, 2, "55% O 2s, 25% C 2s"], [42.4, 50.5, 3, "99% Mo 4p", "DFT's"], [45.9, 49.8, 3, "99% Mo 4p", "DFT's"], [69.8, 33.1, 1, "99% Mo 4s", "DFT's"], [72.7, 32.9, 1, "99% Mo 4s", "DFT's"], [282.6, 435.5, 2, "99% C 1s", "DFT's"], [522.6, 793.8, 4, "100% O 1s", "DFT's"]], "BEB_cross_section_Å²": {"8 eV": 0.0518, "10 eV": 0.605, "12 eV": 1.49, "15 eV": 3.03, "20 eV": 5.41, "30 eV": 8.56, "50 eV": 11.1, "70 eV": 11.8, "100 eV": 11.6, "200 eV": 9.53, "500 eV": 5.77, "1000 eV": 3.54}, "its_peak": {"eV": 78, "Å²": 11.8}, "BEB_rate_coefficient_for_Maxwellian_electrons_m³_per_s": {"kT = 2 eV": 7.6e-16, "kT = 3 eV": 4.5e-15, "kT = 5 eV": 2.2e-14, "kT = 10 eV": 9.4e-14}, "agreement": "Its first level, at 7.55 eV, is 1% above ωB97M-V's vertical ionisation energy. Its peak is 21% above that on Hartree–Fock's levels, and its rate at kT = 3 eV is 48% above theirs."}, "in_ωB97M-V": {"dipole_moment_D": 2.63, "mean_polarisability_Å³": 11.1}, "atoms_in_ωB97X-D3(BJ)_Å": "Mo 0.000 0.000 0.000; O 1.541 0.424 -2.114; C 0.425 0.683 -2.559; O -0.654 0.608 -1.848; H 0.279 0.998 -3.604", "run_times": ["ωB97X-D3(BJ) relaxations of a neutral species, with its vibrations, and its single points in four functionals and with spin–orbit coupling, and its ions at that structure, its Hartree–Fock orbitals and its dipole in small fields, in PySCF (5 atoms): 816 s on 4 vCPUs (Intel Xeon).", "ωB97X-D3(BJ) single points of a neutral and its cation, with the neutral's Hartree–Fock orbitals and G0W0 levels, in PySCF (5 atoms): 53 s on 4 vCPUs (Intel Xeon)."]}